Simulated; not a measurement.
{"material": "Ruddlesden–Popper Sr₃Ti₂O₇ with 4 Ca for Sr in 2 formula units, in the lowest arrangement found, stress-free", "wanted": "its permittivity, soft modes and gap, as a capacitor's dielectric", "series": ["Ruddlesden–Popper Sr₃Ti₂O₇ with n times 1 Ca for Sr, in the lowest arrangement found, stress-free: the share changes", "Ruddlesden–Popper Sr₃Ti₂O₇ with 4 M for Sr in 2 formula units, in the lowest arrangement found, stress-free: M changes"], "method": "Plane-wave PAW DFT in VASP 6.6.1 (a patched build, r10), at 0 K and without spin, in a neutral periodic cell, Sr₂Ca₄Ti₄O₁₄. It has a cutoff of 600 eV, mostly the GW potentials, a correction for Pulay stress, and 16 k-points, moved a quarter of a step off Γ. The learned potential PET-MAD relaxed all 6 distinct arrangements of the added and missing atoms. It then searched for distortions from 190 shaken starts, and PBEsol relaxed its lowest 3 minima and went on from the lowest. The arrangements had two searches, of which the second and longer favoured symmetric ones, and replaced the first only if PBEsol put it 3 meV per formula unit lower. As the cell repeats, its remaining Sr atoms form endless sheets of sites under 4 Å apart. Each functional relaxed the atoms and the lattice itself, and went on downhill wherever a vibration at Γ was unstable, alone or with a strain, whose stiffness was taken from the learned potential. So only distortions with this cell's period were tried. Force constants are by central differences: along all 69 directions in PBEsol, and along the soft and polar ones (13 in r²SCAN+rVV10 and 13 in the LDA) in the others, with PBEsol's between the rest. Optical permittivities and Born charges are by perturbation theory, which VASP doesn't have for meta-GGAs. So each permittivity that is labelled r²SCAN+rVV10 has that functional's structure and forces, but PBEsol's optical part and Born charges on that structure. For fields of 1 MV/cm, the atoms are relaxed at fixed strain under the field's forces on their zero-field Born charges, with the symmetry that the field leaves. Gaps are on a finer mesh through Γ. A hybrid's is for the r²SCAN+rVV10 structure, as PBEsol's gap there plus the hybrid's change from it on a coarse mesh. The dielectric-dependent hybrid is PBE0 with its share of exact exchange set to 1 over PBEsol's mean optical permittivity there.", "definitions": "Permittivities are relative and at fixed strain, for one domain with classical ions at 0 K, and have no part from moving walls, hopping defects or carriers. a, b and c are the conventional axes of the ideal Ruddlesden–Popper structure, as this cell deforms them. Where it shears them, values along a, b and c are along the three perpendicular directions that lie nearest to them. A mean is a third of the trace. A numerical range is for every force constant being 0.1 eV/Å² stiffer or softer, and a permittivity is given as over a value where a direction that carries a dipole is too flat to resolve. The permittivity between two fields is the change in electric displacement over the change in field, each applied to the relaxed cell. An axis's soft mode is the lowest transverse vibration that gives at least a tenth of the ions' permittivity along it, or else the one that gives most. Where several give about a tenth, a slight change in the forces can change which that is. A negative frequency is an imaginary one. A polar distortion is one that allows a polarisation which the ions on their ideal sites wouldn't, and may be only a dopant's off-centring. Shifts are from the nearest ideal sites, less the anions' mean shift. Their polarisation has no part from the electrons, and includes that of the atoms that move around a dopant or vacancy, which isn't ferroelectricity. Space groups hold within 0.012 Å, and coordinations are Hoppe's effective ones. A cell's framework is the bonds of the cations on Ti's sites, up to 1.3 times each one's mean length. The cell counts as its phase while it keeps most of the ideal framework's bonds, gains few others, and keeps roughly its shape, so it may be tilted, distorted, or rebuilt around a dopant.", "known_errors": ["Against measurements, where the first method is judged by marks that were set beforehand. In these checks alone, a cell with any polar distortion counts as having a 1/ε of 0, since none of the measured crystals is ferroelectric.", "1/ε of titanates and KTaO₃ at room temperature, in r²SCAN+rVV10, PBEsol and the LDA: 5 values are off by a mean 46%, 61% and 32%, or with signs −43%, −61% and −12% (mark 20%). That misses. Scored again afterwards, with each polar cell's own permittivity: 5 values are off by a mean 36%, 42% and 32%, or with signs −33%, −41% and −12%.", "1/ε of rutile, titanates and BaZrO₃ under 50 K, in r²SCAN+rVV10, PBEsol and the LDA: 6 values are off by a mean 32%, 49% and 31%, or with signs −27%, −49% and −2.7% (mark 20%). That misses.", "1/ε between undoped oxides or their axes, in r²SCAN+rVV10, PBEsol and the LDA: 20 changes are off by 23%, 24% and 26% of their mean size (mark 50%); the sign is right in 20, 20 and 20 of 20 (mark 80%). That passes. Scored again afterwards, with each polar cell's own permittivity: 20 changes are off by 24%, 26% and 26% of their mean size; the sign is right in 20, 19 and 20 of 20.", "1/ε with doping or alloying, in rutile, perovskites and MgO, where Al in rutile has only a sign, in r²SCAN+rVV10, PBEsol and the LDA: 7 changes are off by 132%, 122% and 136% of their mean size (mark 50%); the sign is right in 8, 5 and 7 of 10 (mark 80%). That misses. Scored again afterwards, with each polar cell's own permittivity: 7 changes are off by 62%, 72% and 63% of their mean size; the sign is right in 8, 6 and 7 of 10.", "Whether a crystal, alloy or strained film is ferroelectric when cold, in r²SCAN+rVV10, PBEsol and the LDA: it's right in 17, 15 and 17 of 19 (mark 80%). That passes.", "SrTiO₃'s permittivity between ±1 MV/cm at room temperature, from a fit that is probably extrapolated, and which of two directions in rutile a field lowers more, in r²SCAN+rVV10, PBEsol and the LDA: 1 value is off by 39%, 54% and 17%, or with signs 39%, 54% and 17% (mark 30%); the sign is right in 1, 1 and 1 of 1 (mark 100%). That misses.", "Undoped oxides' soft modes at room temperature, in r²SCAN+rVV10, PBEsol and the LDA: 11 values are off by a mean 17%, 27% and 15%, or with signs −14%, −27% and −9% (mark 15%). That misses.", "Undoped oxides' lattice constants at room temperature, in r²SCAN+rVV10, PBEsol and the LDA: 12 values are off by a mean 0.2%, 0.3% and 1.2%, or with signs −0.2%, −0.3% and −1.2% (mark 0.5%). That passes.", "Undoped oxides' optical permittivity, which for the first method is PBEsol's on its structure, in r²SCAN+rVV10, PBEsol and the LDA: 7 values are off by a mean 15%, 16% and 15%, or with signs 15%, 16% and 15% (mark 10%). That misses.", "Undoped oxides' gaps, mostly optical ones, in HSE06, the dielectric-dependent hybrid, r²SCAN+rVV10, PBEsol and the LDA: 18 values are off by a mean 8%, 6%, 29%, 42% and 40%, or with signs −2.6%, 3.0%, −29%, −42% and −40% (mark 10%); 11 changes are off by 38%, 20%, 38%, 48% and 43% of their mean size (mark 50%); the sign is right in 10, 11, 10, 9 and 10 of 11 (mark 80%). That passes.", "A ferroelectric cell's permittivity is that of one frozen domain. So a dopant or strain that makes it more polar can lower it here, and yet raise it at room temperature, by bringing the Curie point nearer. No such permittivity has a check against measurements.", "A finer k-mesh moved a soft mode's force constant by up to 0.1 eV/Å² in rutile, anatase and SrTiO₃, which is about 3% of a permittivity of 100, and 30% of one of 1,000. Equivalent axes can differ by as much. Four cases were repeated whole on finer meshes, which moved their gaps by under 1%.", "In the first 63 repeats in Quantum ESPRESSO, with other potentials, PBEsol's 1/ε differed by a median 3%. Soft crystals differed more: KTaO₃'s permittivity was about 330 here and 2,500 there, and BaO's 109 and 75.", "A doped cell is one arrangement, and not an average over them. So the arrangement, and the cell's shape, can decide the sign of a change, and of a trend with the share.", "The learned potential slightly favours polar forms. Of the first 135 cells that were searched again from another seed, two ended lower, by 1 and 4 meV per formula unit. "], "doubts": ["Some of these results are doubtful; see the notes after them."], "static_permittivity_along_a_b_c": {"r²SCAN+rVV10": [141, 141, 28.6], "PBEsol": [81.8, 81.8, 29.0], "LDA": [71.9, 71.9, 26.5]}, "mean_static_permittivity": {"r²SCAN+rVV10": 103, "PBEsol": 64.2, "LDA": 56.8}, "principal_static_permittivities": {"r²SCAN+rVV10": [28.6, 75.0, 207], "PBEsol": [29.0, 70.4, 93.2], "LDA": [26.5, 59.6, 84.3]}, "optical_permittivity_along_a_b_c": {"PBEsol on the r²SCAN+rVV10 structure": [5.53, 5.53, 5.3], "PBEsol": [5.46, 5.46, 5.25], "LDA": [5.52, 5.52, 5.3]}, "along b (the most polarisable axis in PBEsol)": {"static_permittivity's_numerical_range": {"r²SCAN+rVV10": [119, 205], "PBEsol": [77.8, 86.7], "LDA": [68.9, 75.5]}, "permittivity_between_fields_of_±1_MV_per_cm": {"r²SCAN+rVV10": 179, "PBEsol": 96.0, "LDA": 75.9}, "polarisation_gained_in_each_field_uC_per_cm2": {"r²SCAN+rVV10": [8.15, 23.44], "PBEsol": [5.83, 10.99], "LDA": [5.4, 7.86]}, "energy_stored_in_each_field_J_per_cm3": {"r²SCAN+rVV10": [3.63, 4.14], "PBEsol": [2.72, 6.37], "LDA": [2.57, 4.22]}}, "soft_mode_along_a_b_c_per_cm": {"r²SCAN+rVV10": [47, 47, 205], "PBEsol": [119, 119, 198], "LDA": [126, 126, 209]}, "its_share_of_the_ions'_permittivity": {"r²SCAN+rVV10": [0.35, 0.35, 0.27], "PBEsol": [0.25, 0.25, 0.3], "LDA": [0.26, 0.26, 0.28]}, "the_cell's_lowest_and_highest_optical_vibration_per_cm": {"PBEsol": [71, 802]}, "gap_eV": {"r²SCAN+rVV10": 2.55, "PBEsol": 2.21, "LDA": 2.18, "HSE06": 3.7, "dielectric-dependent hybrid": 3.82}, "dielectric-dependent_hybrid's_share_of_exact_exchange": 0.183, "space_group": {"r²SCAN+rVV10": "Cmc2_1, with a polar distortion", "PBEsol": "Cmc2_1, with a polar distortion", "LDA": "Cmc2_1, with a polar distortion"}, "a_b_c_A": {"r²SCAN+rVV10": [3.874, 3.874, 19.361], "PBEsol": [3.876, 3.876, 19.277], "LDA": [3.838, 3.838, 19.072]}, "angles_deg": {"r²SCAN+rVV10": [90.0, 90.0, 89.4], "PBEsol": [90.0, 90.0, 89.5], "LDA": [90.0, 90.0, 89.4]}, "volume_per_formula_unit_A3": {"r²SCAN+rVV10": 145.26, "PBEsol": 144.76, "LDA": 140.44}, "mean_polar_shift_of_Ti_along_a_b_c_A": {"r²SCAN+rVV10": [-0.033, 0.033, 0.0], "PBEsol": [-0.062, 0.062, 0.0], "LDA": [-0.053, 0.053, 0.0]}, "polarisation_of_the_ions'_shifts_by_formal_charges_uC_per_cm2": {"r²SCAN+rVV10": 8.4, "PBEsol": 15.6, "LDA": 14.3}, "mean_angle_at_the_anions_that_join_octahedra_deg": {"r²SCAN+rVV10": 168.1, "PBEsol": 165.8, "LDA": 165.6}, "what_explains_them_in_r²SCAN+rVV10": {"by_element": {"Ca": {"mean_bond_A": 2.451, "shortest_bond_A": 2.243, "coordination": 6.8, "largest_shift_A": 0.15, "mean_PBEsol_born_charge_along_a_b_c_e": [2.31, 2.31, 2.88]}, "Sr": {"mean_bond_A": 2.708, "shortest_bond_A": 2.538, "coordination": 10.8, "largest_shift_A": 0.02, "mean_PBEsol_born_charge_along_a_b_c_e": [2.58, 2.58, 2.18]}, "Ti": {"mean_bond_A": 1.947, "shortest_bond_A": 1.914, "coordination": 5.9, "largest_shift_A": 0.15, "mean_PBEsol_born_charge_along_a_b_c_e": [6.89, 6.89, 5.88]}, "O": {"largest_shift_A": 0.36, "mean_PBEsol_born_charge_along_a_b_c_e": [-3.0, -3.0, -2.81]}}, "framework's_bonds": {"ideal": 24, "lost": 0, "new": 0}, "valence_edge": {"over_the_mean_potential_at_the_oxygen_cores_eV": 121.9, "elements'_shares": {"O": 0.96}}, "conduction_edge": {"over_the_mean_potential_at_the_oxygen_cores_eV": 124.45, "elements'_shares": {"Ti": 0.93}}}, "changes": {"from": "Ruddlesden–Popper Sr₃Ti₂O₇, stress-free", "1000 over the mean static permittivity": {"r²SCAN+rVV10": -0.2, "PBEsol": 8.4, "LDA": 6.4, "methods_agree_on_the_sign": "too close to tell"}, "the permittivity between fields of ±1 MV/cm along the most polarisable axis": {"r²SCAN+rVV10": 66.0, "PBEsol": -40.0, "LDA": -30.1, "methods_agree_on_the_sign": "no"}, "the gap, in eV": {"r²SCAN+rVV10": 0.2, "PBEsol": 0.29, "LDA": 0.27, "HSE06": 0.23, "dielectric-dependent hybrid": 0.21, "methods_agree_on_the_sign": "yes"}}, "r²SCAN+rVV10_structure": {"cell_A": [[3.894, 3.894, 0.0], [3.853, -3.853, 0.0], [-1.947, -1.947, -9.681]], "fractional_positions": {"Ca": "0.2042 0.4871 0.3722; 0.6680 0.9871 0.3722; 0.2958 0.9871 0.6278; 0.8320 0.4871 0.6278", "Sr": "0.0026 0.5033 0.0000; 0.4974 0.0033 0.0000", "Ti": "0.3981 0.4958 0.7945; 0.1019 0.9958 0.2055; 0.8964 0.9958 0.7945; 0.6036 0.4958 0.2055", "O": "0.1502 0.2603 0.8153; 0.1652 0.7603 0.8153; 0.2439 0.5125 0.5996; 0.3348 0.2603 0.1847; 0.6281 0.2411 0.7773; 0.2561 0.0125 0.4004; 0.8557 0.0125 0.5996; 0.9583 0.0028 0.0000; 0.3498 0.7603 0.1847; 0.6492 0.7411 0.7773; 0.8719 0.7411 0.2227; 0.8508 0.2411 0.2227; 0.6443 0.5125 0.4004; 0.5417 0.5028 0.0000"}}, "notes_on_the_results": {"doubts": ["In r²SCAN+rVV10 a vibration that carries a dipole is so soft that the static permittivity along b (the most polarisable axis in PBEsol) is uncertain by more than 20%.", "In r²SCAN+rVV10 a field of 1 MV/cm seems to switch the cell to another polarisation or form, which may even lie slightly lower, so the permittivity between the fields includes that jump, and may not be reversible.", "In PBEsol a field of 1 MV/cm polarises it over 50% more than its static permittivity would, so it's probably driven into or near another form, and may not come back.", "In r²SCAN+rVV10, PBEsol and the LDA the cell is polar, so its permittivity may be a frozen ferroelectric's, and far from that at room temperature."]}, "run_times": ["a search with the learned potential PET-MAD (24 atoms): 87 s on 16 vCPUs (Intel Xeon).", "a search with the learned potential PET-MAD (24 atoms): 129 s on 32 vCPUs (Intel Xeon).", "PBEsol relaxation in VASP, 4 runs (24 atoms): 267 to 399 s each on 16 vCPUs (AMD EPYC, Intel Xeon).", "PBEsol forces on displaced atoms in VASP, 4 runs (24 atoms): 863 to 1,225 s each on 16 vCPUs (AMD EPYC).", "r²SCAN+rVV10 relaxation in VASP (24 atoms): 1,291 s on 16 vCPUs (Intel Xeon).", "PBEsol permittivity and Born charges by perturbation theory in VASP, 2 runs (24 atoms): 1,318 to 2,175 s each on 16 vCPUs (AMD EPYC, Intel Xeon).", "r²SCAN+rVV10 forces on displaced atoms in VASP, 4 runs (24 atoms): 851 to 1,071 s each on 16 vCPUs (AMD EPYC, Intel Xeon).", "r²SCAN+rVV10 relaxation under constant forces in VASP, 5 runs (24 atoms): 1,164 to 1,431 s each on 16 vCPUs (AMD EPYC, Intel Xeon).", "r²SCAN+rVV10 levels on a fine mesh in VASP (24 atoms): 431 s on 16 vCPUs (AMD EPYC).", "PBEsol relaxation under constant forces in VASP, 2 runs (24 atoms): 362 to 891 s each on 16 vCPUs (AMD EPYC, Intel Xeon).", "PBEsol levels on a fine mesh in VASP, 2 runs (24 atoms): 172 to 217 s each on 16 vCPUs (AMD EPYC, Intel Xeon).", "LDA relaxation in VASP (24 atoms): 485 s on 16 vCPUs (AMD EPYC).", "LDA forces on displaced atoms in VASP, 2 runs (24 atoms): 679 to 950 s each on 16 vCPUs (AMD EPYC, Intel Xeon).", "LDA permittivity and Born charges by perturbation theory in VASP (24 atoms): 1,064 s on 16 vCPUs (AMD EPYC).", "LDA relaxation under constant forces in VASP, 2 runs (24 atoms): 300 to 439 s each on 16 vCPUs (AMD EPYC, Intel Xeon).", "LDA levels on a fine mesh in VASP (24 atoms): 203 s on 16 vCPUs (AMD EPYC).", "HSE06 single point in VASP (24 atoms): 692 s on 32 vCPUs (AMD EPYC).", "dielectric-dependent hybrid single point in VASP (24 atoms): 627 s on 32 vCPUs (AMD EPYC)."]}